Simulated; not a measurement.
{"formula": "SrMgCu", "space_group": "Immm", "property": "relaxed structure and formation energy", "method": {"name": "r²SCAN", "program": "dft", "known_error": "On alloys and other crystals with few anions or none in our tests, it missed measured formation enthalpies by 0.05 eV per atom and volumes by 1.5% on average. Its competing phases and elements may have used any of our builds. Put on one zero, their energies agreed within 0.13 meV per atom in nine of ten, but about one magnetic run in fifty ended in another state."}, "notes": ["A learned potential took the relaxation's first steps, and DFT finished it. No distortion of lower symmetry was looked for, except any that an order of spins or orbitals brings, so the crystal may be unstable against one.", "The hull is built from a list of measured and predicted phases of these elements, in the same method. Most of those were relaxed by a learned potential and then loosely by DFT, which in a few left the potential's cell as it was.", "In our tests the cohesive energies of 22 transition metals missed by 0.4 eV per atom on average, and a compound carries its elements' errors in proportion.", "The states at the Fermi level are averaged over about 0.1 eV.", "The formation energy is relative to fcc Sr (ferromagnetic in r²SCAN, unlike the real metal; the moments lower that metal by about 8 meV per Sr atom), hcp Mg and fcc Cu."], "structure": {"cell": {"a": 4.322, "b": 6.325, "c": 11.733}, "sites": [["Sr", "4i", 0, 0, 0.3009], ["Mg", "4g", 0, 0.2278, 0], ["Cu", "4j", 0.5, 0, 0.0992]], "relaxed_in": "r²SCAN", "before_relaxation": {"source": "a calculated one from the Alexandria database", "space_group": "Immm", "cell": {"a": 4.184, "b": 6.414, "c": 12.032}, "sites": [["Sr", "4i", 0, 0, 0.3017], ["Mg", "4g", 0, 0.2312, 0], ["Cu", "4j", 0.5, 0, 0.1002]]}}, "values": {"formation_energy_eV_per_atom": -0.035, "energy_above_hull_meV_per_atom": 65, "cohesive_energy_eV_per_atom": 2.5, "band_gap_eV": 0.0, "states_at_fermi_level_per_eV_per_atom": 0.57, "unenhanced_sommerfeld_coefficient_mJ_per_K2_per_mol_of_atoms": 1.35, "density_g_per_cm3": 3.63, "volume_Å3_per_atom": 26.73, "magnetic_order": "none", "dimensions_of_bonding": 3, "is_polar": false, "nearest_neighbours_Å": {"Cu–Cu": 2.33, "Mg–Cu": 2.85, "Sr–Cu": 3.2}, "neighbours": {"Sr": "4 Cu (2 at 3.20 and 2 at 3.37 Å), 6 Mg (4 at 3.62 and 2 at 3.81 Å) and 4 Sr at 4.01 Å", "Mg": "4 Cu at 2.85 Å, 2 Mg at 2.88 and 3.44 Å and 6 Sr (4 at 3.62 and 2 at 3.81 Å)", "Cu": "1 Cu at 2.33 Å, 4 Mg at 2.85 Å and 4 Sr (2 at 3.20 and 2 at 3.37 Å)"}, "lowest_mixture_of_other_formulas": [{"formula": "SrCu", "space_group": "P6_3/mmc", "share_of_atoms": 0.4, "formation_energy_eV_per_atom": -0.076, "structure_is_from": "the Materials Project"}, {"formula": "SrMg2", "space_group": "P6_3/mmc", "share_of_atoms": 0.4, "formation_energy_eV_per_atom": -0.111, "structure_is_from": "the Materials Project"}, {"formula": "MgCu2", "space_group": "Fd-3m", "share_of_atoms": 0.2, "formation_energy_eV_per_atom": -0.126, "structure_is_from": "the Materials Project"}], "energy_above_that_mixture_meV_per_atom": 65}, "notes_on_the_results": {"notes": ["Another structure of this formula, one from Alexandria in space group Pnma, lies 5 meV per atom below the crystal. That structure has a formation energy of −0.040 eV per atom and 25.6 Å³ per atom, and is listed with 12 atoms in its primitive cell. On its own mesh of k-points, that structure's gap is zero in r²SCAN.", "No lower state came from starting with parallel spins."]}, "run_times": {"relaxation_and_ground_state": ["The learned potential PET-MAD, first guess at the structure, which DFT may not use (6 atoms): 13 s on 4 vCPUs (AMD EPYC).", "r²SCAN single point, 5 runs (6 atoms): from 5 s (192 k-points, light settings) to 52 s (648 k-points) on 4 vCPUs, summing to 1.8 min.", "r²SCAN relaxation (6 atoms, 240 k-points, 5 steps): 11 s on 4 vCPUs (AMD EPYC).", "r²SCAN single point with band energies (6 atoms, 300 k-points, bands at 233 k-points): 7 s on 16 vCPUs (AMD EPYC).", "Together these used 10 vCPU-minutes."]}}